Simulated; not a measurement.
{"formula": "AgAsP2Se6", "space_group": "R-3", "property": "one free layer's structure and bands, and the energy to peel it off the crystal", "method": {"name": "r²SCAN+rVV10, with HSE06 for the gap that is marked so", "program": "dft", "known_error": "In our tests its exfoliation energies lay within the wide scatter of measurements for three crystals and 35% under the one measurement for a fourth, the gaps of 11 monolayers were on average a fifth narrower than tunnelling spectra give on a substrate (which itself narrows them), and the ionisation energies of three dichalcogenides were within 0.15 eV of the usual values on a substrate, so that with the narrow gaps their affinities came out 0.4 to 0.6 eV too large, while wide-gap BN's ionisation energy was 1.5 eV too small. Those tests were all without HSE06."}, "notes": ["The layer's values leave out spin–orbit coupling.", "The shortest contact between the crystal's layers is Se–Se.", "The layer was relaxed with about 14 Å of vacuum between its images, keeping its symmetry, and wasn't tested for distortions or unstable vibrations. Its cell is converged to about 0.3% by its stress, with any steps made between relaxations in fixed cells.", "The space group and the ground state are the bulk crystal's, as are the sizes of the errors in the later notes, though their warnings about the method hold for the layer too.", "The remaining notes are on the crystal's structure and ground state.", "r²SCAN+rVV10 puts Cu's and Ag's filled d levels too high, so such a compound's gap is typically 0.6 to 1.1 eV too narrow, and can close."], "caution": "Some of these results are doubtful; see the notes after them.", "values": {"exfoliation_energy_meV_per_Å2": 16.4, "exfoliation_energy_meV_per_atom": 59, "exfoliation_energy_from_a_better_stacking_meV_per_Å2": 16.9, "layer_band_gap_eV": 1.71, "layer_gap_is_direct": true, "layer_valence_top_at": "K", "layer_conduction_bottom_at": "K", "layer_band_gap_hse06_eV": 2.24, "layer_ionisation_energy_eV": 5.68, "layer_electron_affinity_eV": 3.97, "layer_magnetic_order": "none", "layer_thickness_between_outermost_nuclei_Å": 3.5, "layer_strain_when_freed_percent": 0.0, "layer_spacing_in_the_crystal_Å": 6.76, "shortest_contact_between_layers_Å": 3.82}, "structure": {"free_layer": {"layer_group_in_its_standard_setting": "p312", "cell": {"a": 6.45, "b": 6.45, "gamma": 120.0}, "columns": ["element", "x", "y", "height_Å"], "atoms": [["Ag", 0.3333, 0.6667, 0.0], ["As", 0.6667, 0.3333, 0.0], ["P", 0.0, 0.0, -1.117], ["P", 0.0, 0.0, 1.117], ["Se", 0.335, 0.3157, -1.75], ["Se", 0.6843, 0.0193, -1.75], ["Se", 0.9807, 0.665, -1.75], ["Se", 0.335, 0.0193, 1.75], ["Se", 0.6843, 0.665, 1.75], ["Se", 0.9807, 0.3157, 1.75]], "relaxed_in": "r²SCAN+rVV10"}, "bulk_crystal": {"cell": {"a": 6.45, "c": 40.553}, "sites": [["Ag", "6c", 0, 0, 0.0857], ["As", "6c", 0, 0, 0.4168], ["P", "6c", 0, 0, 0.2222], ["P", "6c", 0, 0, 0.2773], ["Se", "18f", 0.0029, 0.3559, 0.1271], ["Se", "18f", -0.0009, 0.6547, 0.0409]], "relaxed_in": "r²SCAN+rVV10", "starting_structure": "a guess, made by putting other elements into another crystal's structure, and relaxing or resizing it with learned potentials"}}, "ground_state": {"method": "r²SCAN+rVV10", "program": "dft", "energy_above_hull_meV_per_atom": 0, "magnetic_order": "none"}, "notes_on_the_results": {"notes": ["By an estimate from runs of rigid layers, the crystal would gain 0.5 meV/Å² by sliding its layers to another stacking.", "Where the edges lie is less sure than the gap, since other valleys may come close.", "In HSE06, by the DFT code, at the same positions and without spin–orbit coupling, the layer's gap is 2.24 eV, direct or nearly so. The crystal's gap in HSE06 is 1.86 eV."]}, "run_times": {"this_property": ["r²SCAN+rVV10 single point, 12 runs: from 13 s (10 atoms, 16 k-points, cell with vacuum) to 39 s (20 atoms, 32 k-points) on 4 vCPUs (AMD EPYC), summing to 4.2 min.", "r²SCAN+rVV10 single point, 5 runs (20 atoms, 32 k-points): 12 to 14 s each on 16 vCPUs (AMD EPYC), summing to 66 s.", "r²SCAN+rVV10 relaxation in a fixed cell (10 atoms, 16 k-points, cell with vacuum, 6 steps): 20 s on 4 vCPUs (AMD EPYC).", "r²SCAN+rVV10 single point with band energies (10 atoms, 16 k-points, bands at 18 k-points, cell with vacuum): 23 s on 4 vCPUs (AMD EPYC).", "r²SCAN+rVV10 single point with band energies (10 atoms, 16 k-points, bands at 37 k-points, cell with vacuum): 18 s on 16 vCPUs (AMD EPYC).", "HSE06 single point with band energies, 2 runs (bands at 4 k-points): 49 s (20 atoms, 49 k-points) and 56 s (10 atoms, 32 k-points, cell with vacuum) on 32 vCPUs (AMD EPYC).", "Together these used 98 vCPU-minutes."]}}